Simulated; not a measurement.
{"material": "amorphous Zn₅₂In₃₃Si₁₅ oxide", "family": "amorphous oxide semiconductors", "design": {"base": "Zn", "second": "Si", "second_percent": 15, "third": "In", "third_percent": 33, "fourth": null, "fourth_percent": 0}, "nominal_atomic_percent": {"In": 14.25, "O": 56.8, "Si": 6.48, "Zn": 22.46}, "method": "One cell of this glass, which learned potentials quenched from the melt and DFT then relaxed. One cell's values scatter about the glass's. Springs kept the hot anions from pairing. So fast a quench leaves more disorder than a real glass has, and the composition may really crystallise or unmix. VASP then calculated the cells in r²SCAN+rVV10 at one k-point, without spin. A cell counts as relaxed if no force is over 0.15 eV/Å. A learned potential proposes how the ions follow a strain or a field, and directions in which it slides are pinned. That can leave one cell's modulus a fifth too high. The moduli are Voigt's averages, an upper bound. Neighbours are counted within 1.32 times the cation's usual distance to its three nearest anions, and their means are over the cations. The mean bond length averages each kind of bond's median. The formation energy is from the elements' crystals and molecules, whose runs had their own cutoff and k-meshes, with no correction. The electrons' responses are plain r²SCAN's. ε∞ is from our DFT code, by perturbation theory on a 3×3×3 mesh, with the cells as VASP had relaxed them. The ions' part of κ is VASP's, with Born charges from a finite field at one k-point. The spectrum is VASP's, of independent electrons on a 3×3×3 mesh, with the empty bands raised by HSE06's shift. Tauc's line is fitted where α is 30,000 to 200,000 per cm, and no gap is given where it ends well below the cells' lowest transitions. The index is at 633 nm, from our DFT code's ε∞, with that spectrum's dispersion.", "check_against_measurements": {"summary": "Against measurements on dense films and bulk glasses of oxides and oxynitrides, this method's mean error, and its root-mean-square error in a change, were: density 1% low and 5% (45 cases); Young's modulus 18% low and 21% (29 cases); index 1% high and 3% (34 cases); dielectric constant κ 3% low and 37% (76 cases); Tauc gap 13% low and 23% (31 cases, and 1 with no value). Over amorphous materials of all sorts, they were 1% high and 2% for 50 bond lengths, and 1% high and 13% for 53 coordination numbers. No formation energy or thermal conductivity was compared. Those cases had ε∞ from VASP's finite field at one k-point, so the index and κ with our DFT code's ε∞ haven't been compared with measurements.", "properties": {"density": {"bar": "met", "least_change_taken_as_resolved": "12%"}, "Young's modulus": {"bar": "missed, with an error in a change of 21% (23% among films), against a bar of 11% and 64% for predicting no change", "least_change_taken_as_resolved": "26%"}, "refractive index": {"bar": "missed, with an error in a change of 4.1% among films, against a bar of 3.5% and 19% for predicting no change", "least_change_taken_as_resolved": "7%"}, "dielectric constant κ": {"bar": "missed, with an error in a change of 37% (45% among films), against a bar of 15% and 90% for predicting no change", "least_change_taken_as_resolved": "57%"}, "mean bond length": {"bar": "missed, with an error in a change of 2.7% among films, against a bar of 2% and 22% for predicting no change", "least_change_taken_as_resolved": "4%"}, "mean coordination number": {"bar": "missed, with an error in a change of 13% (15% among films), against a bar of 10% and 69% for predicting no change", "least_change_taken_as_resolved": "17%"}}}, "atoms_in_the_cell": {"In": 14, "O": 55, "Si": 6, "Zn": 22}, "density_g_per_cm3": 5.694, "youngs_modulus_gpa": 97.917, "mean_coordination": 4.762, "mean_bond_length_angstrom": 2.016, "formation_energy_ev_per_atom": -1.904, "static_dielectric_constant": 13.698, "refractive_index": 2.037, "bulk_modulus_gpa": 100.1, "shear_modulus_gpa": 36.619, "electronic_dielectric_constant": 3.965, "hse06_gap_between_levels_at_gamma_ev": 2.448, "failures": [], "structure_from_the_learned_potential": {"cubic_cell_side_angstrom": 10.622, "positions_angstrom": {"In": [[10.36, 7.046, 4.501], [6.121, 3.59, 8.907], [3.241, 4.902, 7.984], [9.072, 3.783, 3.89], [1.5, 5.293, 2.593], [1.873, 8.349, 2.631], [2.5, 3.055, 10.516], [5.287, 0.527, 0.298], [10.238, 0.324, 3.749], [8.333, 1.887, 6.368], [3.778, 6.821, 5.271], [4.197, 8.342, 8.44], [4.564, 5.881, 0.635], [8.964, 6.42, 1.243]], "O": [[7.176, 7.081, 2.091], [1.582, 1.131, 3.986], [7.058, 8.081, 5.543], [5.089, 4.43, 2.079], [2.253, 5.664, 6.374], [10.197, 0.741, 0.158], [1.536, 4.213, 9.06], [0.562, 9.051, 4.308], [8.488, 5.902, 4.782], [7.695, 6.692, 7.727], [3.315, 9.785, 3.486], [0.26, 8.764, 10.168], [9.929, 2.852, 5.564], [9.531, 9.703, 1.95], [7.266, 2.89, 4.587], [6.581, 0.768, 6.671], [1.505, 9.991, 1.323], [4.99, 7.817, 3.787], [0.055, 6.963, 2.291], [8.715, 4.395, 1.859], [7.461, 3.735, 7.264], [7.205, 10.252, 10.59], [0.233, 4.947, 4.242], [10.211, 4.993, 7.564], [5.071, 9.41, 1.593], [5.919, 10.377, 3.868], [6.727, 4.818, 10.417], [8.99, 0.541, 7.988], [2.637, 6.65, 1.231], [6.573, 1.824, 1.586], [1.7, 1.426, 8.91], [9.345, 1.864, 2.606], [4.724, 3.537, 7.284], [1.183, 3.644, 1.346], [2.619, 6.944, 8.827], [10.33, 7.986, 7.116], [10.401, 5.945, 10.032], [6.258, 8.923, 7.929], [3.985, 10.054, 9.518], [4.08, 4.298, 9.891], [9.783, 3.321, 9.717], [5.818, 1.583, 9.157], [5.212, 5.192, 4.611], [2.114, 6.878, 4.001], [3.35, 1.399, 0.822], [3.019, 8.474, 6.469], [3.359, 0.695, 6.717], [0.909, 0.271, 6.649], [8.862, 10.609, 5.248], [5.146, 6.769, 7.02], [2.9, 4.205, 3.667], [4.629, 2.581, 4.125], [5.349, 7.365, 10.116], [8.311, 7.635, 10.296], [1.979, 2.828, 6.605]], "Si": [[10.556, 9.876, 0.705], [4.884, 9.321, 3.197], [4.503, 4.123, 3.568], [6.564, 7.622, 7.001], [10.579, 4.604, 9.091], [1.964, 1.326, 7.252]], "Zn": [[6.721, 8.488, 0.761], [2.646, 2.532, 4.774], [1.427, 7.064, 10.346], [10.005, 2.97, 1.099], [7.002, 9.993, 5.41], [6.982, 6.488, 9.51], [9.913, 9.846, 6.749], [10.212, 1.516, 9.036], [4.936, 1.401, 7.379], [2.359, 10.6, 10.182], [2.6, 0.814, 2.46], [9.586, 7.693, 8.878], [2.253, 9.928, 5.382], [6.842, 6.849, 3.954], [8.254, 0.669, 1.295], [6.025, 3.818, 5.831], [6.251, 1.631, 3.516], [7.177, 10.607, 8.615], [6.911, 3.727, 1.401], [1.526, 7.373, 7.176], [0.695, 4.225, 6.043], [8.519, 5.269, 6.653]]}}, "structure_relaxed_by_dft": {"cubic_cell_side_angstrom": 10.609, "positions_angstrom": {"In": [[10.336, 7.048, 4.514], [6.112, 3.59, 8.9], [3.238, 4.901, 7.979], [9.065, 3.785, 3.888], [1.493, 5.289, 2.601], [1.862, 8.341, 2.63], [2.512, 3.061, 10.51], [5.278, 0.527, 0.297], [10.227, 0.338, 3.76], [8.315, 1.881, 6.354], [3.77, 6.803, 5.262], [4.192, 8.337, 8.423], [4.579, 5.89, 0.658], [8.952, 6.415, 1.236]], "O": [[7.13, 7.036, 2.063], [1.576, 1.15, 3.974], [7.055, 8.056, 5.525], [5.09, 4.417, 2.078], [2.256, 5.657, 6.364], [10.193, 0.756, 0.161], [1.541, 4.21, 9.065], [0.553, 9.052, 4.302], [8.467, 5.883, 4.767], [7.707, 6.686, 7.719], [3.302, 9.78, 3.479], [0.257, 8.763, 10.134], [9.923, 2.831, 5.555], [9.503, 9.688, 1.944], [7.26, 2.896, 4.576], [6.558, 0.778, 6.652], [1.493, 9.976, 1.321], [4.969, 7.8, 3.776], [0.045, 6.962, 2.3], [8.723, 4.395, 1.862], [7.464, 3.719, 7.266], [7.194, 10.238, 10.581], [0.23, 4.954, 4.252], [10.21, 4.999, 7.559], [5.052, 9.393, 1.58], [5.911, 10.357, 3.853], [6.742, 4.806, 10.408], [8.972, 0.534, 7.977], [2.64, 6.645, 1.238], [6.557, 1.821, 1.581], [1.703, 1.425, 8.904], [9.322, 1.861, 2.612], [4.717, 3.534, 7.278], [1.193, 3.633, 1.358], [2.614, 6.945, 8.81], [10.307, 7.952, 7.058], [10.39, 5.943, 10.03], [6.259, 8.914, 7.907], [3.981, 10.042, 9.504], [4.09, 4.313, 9.883], [9.764, 3.317, 9.706], [5.811, 1.587, 9.154], [5.222, 5.189, 4.603], [2.1, 6.88, 4.009], [3.35, 1.401, 0.82], [3.037, 8.465, 6.462], [3.351, 0.678, 6.703], [0.9, 0.266, 6.641], [8.834, 10.6, 5.237], [5.149, 6.744, 7.012], [2.899, 4.219, 3.677], [4.623, 2.576, 4.127], [5.343, 7.353, 10.084], [8.311, 7.637, 10.28], [1.985, 2.828, 6.613]], "Si": [[10.53, 9.865, 0.699], [4.867, 9.307, 3.185], [4.501, 4.118, 3.566], [6.565, 7.602, 6.988], [10.569, 4.602, 9.089], [1.959, 1.318, 7.247]], "Zn": [[6.705, 8.471, 0.744], [2.647, 2.532, 4.78], [1.438, 7.063, 10.335], [10.004, 2.949, 1.1], [6.974, 9.968, 5.412], [6.988, 6.474, 9.501], [9.89, 9.826, 6.734], [10.195, 1.514, 9.015], [4.919, 1.403, 7.371], [2.346, 10.58, 10.164], [2.593, 0.823, 2.449], [9.575, 7.677, 8.844], [2.262, 9.915, 5.368], [6.818, 6.815, 3.939], [8.231, 0.664, 1.31], [6.026, 3.813, 5.832], [6.248, 1.624, 3.517], [7.164, 10.596, 8.604], [6.921, 3.723, 1.413], [1.526, 7.372, 7.163], [0.698, 4.219, 6.042], [8.516, 5.254, 6.644]]}}, "run_times": ["r²SCAN response to a field in our DFT code, 4 runs (97 to 100 atoms): 25 to 29 s each on one H100."]}